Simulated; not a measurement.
{"formula": "Sr3Ta2O8", "space_group": "R-3m", "property": "band gap under pressure", "method": {"name": "r²SCAN, from cells of slightly less and more volume with the shape and atoms relaxed, at 0 K", "program": "dft", "known_error": "In our tests of r²SCAN on nine mostly stiff crystals without moments, the gap's dE/d ln V was on average 1.0 eV from the measured one and its dE/dP 7 meV per GPa, though a soft crystal's error per GPa can be many times that."}, "notes": ["The slopes leave out spin–orbit coupling, which can change them.", "The remaining notes are on the crystal's structure and ground state.", "In a wide-gap oxide of Ti, V, Nb, Ta, Mo or W, the gap in r²SCAN is typically 0 to 15% below the measured edge of absorption, by our tests."], "caution": "Some of these results are doubtful; see the notes after them.", "values": {"gap_slope_with_pressure_meV_per_GPa": 37.6, "gap_slope_with_log_volume_eV": -2.96, "least_direct_gap_slope_with_log_volume_eV": -2.69, "hydrostatic_bulk_modulus_GPa": 78.6}, "structure": {"cell": {"a": 5.939, "c": 20.08}, "sites": [["Sr", "3a", 0, 0, 0], ["Sr", "6c", 0, 0, 0.1941], ["Ta", "6c", 0, 0, 0.4039], ["O", "6c", 0, 0, 0.3127], ["O", "18h", 0.1631, 0.8369, 0.1007]], "relaxed_in": "r²SCAN", "starting_structure": "a calculated one from the Alexandria database"}, "ground_state": {"method": "r²SCAN", "program": "dft", "energy_above_hull_meV_per_atom": 95, "band_gap_eV": 4.88, "band_gap_with_spin_orbit_eV": 4.88, "magnetic_order": "none"}, "notes_on_the_results": {"notes": ["With 2% less and more volume (steps of 0.02 in ln V), and the shape and atoms relaxed, the pressure changes by +1.64 and −1.51 GPa, which is a bulk modulus of 78.6 GPa. Each 1% of volume changes a by 0.48% and c by 0.04%.", "The r²SCAN gap changes by +58 meV when squeezed and by −60 meV when stretched, so dE/d ln V is −2.96 eV and dE/dP is 37.6 meV per GPa.", "The least direct gap changes by +53 meV when squeezed and by −55 meV when stretched, so its dE/d ln V is −2.69 eV and its dE/dP is 34.2 meV per GPa.", "In this method a strain lowers the structure's energy, so it is mechanically unstable, and these results are for it with its symmetry kept.", "The remaining notes are on the crystal's structure and ground state.", "Another structure of this formula, one from the Materials Project in space group C2/c, lies 27 meV per atom below the crystal."]}, "run_times": {"this_property": ["r²SCAN relaxation in a fixed cell, 5 runs (13 atoms, 200 k-points): from 4 s (2 steps) to 13 s (5 steps) on 16 vCPUs (AMD EPYC), summing to 42 s.", "r²SCAN single point with band energies, 3 runs (13 atoms, 4×4×4 k-mesh): from 10 s to 11 s (both of those: bands at 28 k-points) on 4 vCPUs (AMD EPYC), summing to 32 s.", "Together these used 13 vCPU-minutes."]}}